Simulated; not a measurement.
{"molecule": "[InF3]2", "what": "The cross section and rate for the ionisation of indium trifluoride dimer by electrons, with its polarisability, in the gas", "formula": "F6In2", "about": "Each species is calculated as one molecule in vacuum, in its lowest form found. Molecules are chosen to fill series, and some have never been made.", "series": ["The ions of the dimer of MF3, in the gas", "The ions of the dimer of InX3, in the gas"], "method": {"structure": "The lowest form found of the neutral, a singlet, from starts that the learned potential OrbMol-v2 proposed. It was relaxed in ωB97X-D3(BJ), in PySCF.", "cross_section": "The binary-encounter-Bethe (BEB) model of Kim and Rudd (Phys. Rev. A 50, 3954), a formula with no fitted constant, on the binding and kinetic energies of Hartree–Fock orbitals from PySCF 2.15.1. Those are in def2-TZVP. The level with the largest share (95%) of the orbital that ωB97X-D3(BJ)'s ion lacks is moved to ωB97M-V's vertical ionisation energy, as is any that lies above that, and the others keep Hartree–Fock's energies, which are often too deep. The rates depend strongly on those levels, so they're rougher than the peak. It's the total over all the ions that a collision gives, but leaves out excitation followed by autoionisation. Orbitals of like energies are listed together. Atoms beyond Ne have that basis uncontracted, and SBKJC core potentials, after Huo and Kim (Chem. Phys. Lett. 319, 576). Ionisation from those cores is left out.", "on_G₀W₀'s_levels": "The same sum, on ωB97X-D3(BJ)'s orbitals in that basis, with their binding energies from PySCF's G₀W₀ (density-fitted, by analytic continuation), and with no level moved. Each estimates a band of the photoelectron spectrum, without spin–orbit coupling, though beyond about 20 eV a real band often breaks up into satellites. Levels that DFT puts deeper than 40 eV only keep DFT's energies, and are marked so. A level's make-up is Löwdin's, in the free atoms' orbitals.", "dipole_and_polarisability": "ωB97M-V without its VV10 term, in PySCF, with all electrons in x2c-TZVPPall and diffuse functions. The polarisability is the electronic part alone, from the dipole in small static fields."}, "checks_against_measurements": ["On 13 measured peak cross sections of main-group molecules (etchants, CO2 and halides of Si, Ga, Ge and Sn), BEB on Hartree–Fock's levels is off by a mean of 1.54 Å² (20.6%), and it misses the limits that were set beforehand (20% in values, 50% in their differences, and 85% of those with the right sign). Its mean signed error is -9.8%, and its largest is 3.71 Å². Its differences between related molecules are 38% off, and 10 of the 11 that are clearly not zero have the right sign. On those 13, BEB on G₀W₀'s levels is off by 22.7%, and misses the limits too. On 7 more (alcohols, oxides of nitrogen and C2H2), which are too few to judge, the two are off by 12.5% and 20.6%, or 16.1% and 19.5% with a rough value for SiMe4.", "The rates, and the cross sections away from the peak, aren't checked.", "On 240 measured photoelectron bands up to 20 eV, of 50 small closed-shell molecules with no metal (matched in order), G₀W₀ is off by a mean of 0.24 eV (1.6%) and at most 1.0 eV, which passes the limit of 3% that was set beforehand. On 58 measured first bands of closed shells, many with heavy atoms, G₀W₀ is off by a mean of 0.15 eV (1.3%) and at most 0.5 eV, which passes the limit of 3% that was set beforehand. Radicals' aren't checked.", "On 16 measured polarisabilities (of hydrides, halides, three metallocenes and OsO4), ωB97M-V is off by a mean of 0.31 Å³ (3.6%), which passes the limit of 6% that was set beforehand, as do its trends. It had no case like this one, so this counts as unchecked."], "doubts": ["Some of these results are doubtful; see the notes after them."], "vertical_ionisation_energy_eV": {"ωB97M-V": 14.18, "PBE0-D3(BJ)": 13.23, "r²SCAN-D4": 12.43, "B2GP-PLYP-D3(BJ)": 14.16}, "Hartree–Fock_orbitals_[binding_eV,kinetic_eV,electrons]": [[16.6, 87.1, 6, "moved to the ionisation energy"], [16.9, 84.0, 10], [17.2, 81.3, 4], [17.7, 77.5, 4], [18.3, 88.6, 2], [19.0, 83.5, 4], [19.3, 79.7, 2], [20.6, 73.4, 4], [30.4, 122.6, 18], [30.9, 119.6, 2], [41.9, 104.0, 8], [44.0, 103.6, 4], [99.9, 89.5, 12], [147.0, 59.6, 4], [715.3, 1013.4, 12]], "BEB_cross_section_Å²": {"15 eV": 0.0717, "20 eV": 1.14, "30 eV": 4.37, "50 eV": 8.64, "70 eV": 10.7, "100 eV": 11.9, "200 eV": 11.4, "500 eV": 7.92, "1000 eV": 5.15}, "its_peak": {"eV": 128, "Å²": 12.1}, "BEB_rate_coefficient_for_Maxwellian_electrons_m³_per_s": {"kT = 2 eV": {"value": 2.1e-17, "with_the_methods'_highest_and_lowest_ionisation_energies": [2.1e-17, 4.6e-17]}, "kT = 3 eV": {"value": 3.9e-16, "with_the_methods'_highest_and_lowest_ionisation_energies": [3.9e-16, 6e-16]}, "kT = 5 eV": {"value": 4.9e-15, "with_the_methods'_highest_and_lowest_ionisation_energies": [4.9e-15, 6.1e-15]}, "kT = 10 eV": {"value": 4.3e-14, "with_the_methods'_highest_and_lowest_ionisation_energies": [4.3e-14, 4.8e-14]}}, "on_G₀W₀'s_levels": {"G₀W₀_levels_[binding_eV,kinetic_eV,electrons,make-up]": [[14.6, 87.0, 14, "97% F 2p"], [15.0, 84.3, 4, "95% F 2p"], [15.3, 82.5, 2, "94% F 2p"], [15.6, 81.0, 2, "89% F 2p"], [15.9, 90.5, 2, "98% F 2p"], [16.0, 76.6, 2, "84% F 2p"], [16.3, 86.1, 2, "99% F 2p"], [16.9, 80.5, 4, "91% F 2p"], [18.1, 73.9, 2, "82% F 2p"], [18.5, 67.7, 2, "78% F 2p"], [27.0, 121.5, 16, "96% In 4d"], [27.4, 118.5, 4, "97% In 4d"], [35.9, 104.7, 8, "89% F 2s"], [37.6, 104.2, 4, "89% F 2s"], [87.3, 89.7, 12, "100% In 4p", "DFT's"], [130.4, 60.4, 4, "99% In 4s", "DFT's"], [673.8, 1012.9, 12, "100% F 1s", "DFT's"]], "BEB_cross_section_Å²": {"15 eV": 0.0699, "20 eV": 2.07, "30 eV": 5.96, "50 eV": 10.8, "70 eV": 13.0, "100 eV": 14.1, "200 eV": 13.4, "500 eV": 9.1, "1000 eV": 5.88}, "its_peak": {"eV": 120, "Å²": 14.3}, "BEB_rate_coefficient_for_Maxwellian_electrons_m³_per_s": {"kT = 2 eV": 4e-17, "kT = 3 eV": 6.6e-16, "kT = 5 eV": 7.4e-15, "kT = 10 eV": 5.8e-14}, "agreement": "Its first level, at 14.54 eV, is 3% above ωB97M-V's vertical ionisation energy. Its peak is 18% above that on Hartree–Fock's levels, and its rate at kT = 3 eV is 70% above theirs."}, "in_ωB97M-V": {"dipole_moment_D": 0.0, "mean_polarisability_Å³": 8.64}, "atoms_in_ωB97X-D3(BJ)_Å": "In 0.000 0.000 0.000; F 0.766 -0.750 -1.798; F -1.843 0.467 -0.242; F 0.874 -0.875 1.463; In 1.953 0.833 -2.481; F 1.201 1.576 -0.674; F 1.062 1.704 -3.936; F 3.800 0.376 -2.255", "notes_on_the_results": {"doubts": ["ωB97M-V probably spreads the hole over the fluorines too widely. For 112 smaller fluorides where r²SCAN is similarly low, its vertical ionisation energy was a median 0.31 eV (2%) below CCSD(T)'s, and mostly 0.1 to 0.5 eV."]}, "run_times": ["ωB97X-D3(BJ) relaxations of a neutral species, with its vibrations, and its single points in four functionals and with spin–orbit coupling, and its ions at that structure, its Hartree–Fock orbitals and its dipole in small fields, in PySCF (8 atoms): 1,249 s on 8 vCPUs (AMD EPYC).", "ωB97X-D3(BJ) single points of a neutral and its cation, with the neutral's Hartree–Fock orbitals and G0W0 levels, in PySCF (8 atoms): 147 s on 8 vCPUs (Intel Xeon)."]}